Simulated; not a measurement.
{"material": "amorphous La₁O₁.₂₉N₀.₁₄ on InP", "family": "amorphous insulators on silicon, germanium and other cubic channels", "design": {"channel": "InP", "host": "La", "guest": null, "share": 0.3, "nitrogen": 0.1}, "what": "one periodic stack of amorphous La₁O₁.₂₉N₀.₁₄ and InP(001), with two interfaces", "formula": "In48La52N8O78P40", "method": "A stack is periodic, with two abrupt interfaces on InP(001), and has no native oxide, interlayer, hydrogen or fixed charge. Both of the channel's faces end in In. The insulator has just enough extra anions to take the electrons of the faces' cut bonds. The insulator was melted and quenched between the faces by the learned potential PET-MAD, with every mass set to 25 u, under restraints that keep the channel whole, its back bonds free of anions, the anions apart and the film unpolarised. Then r²SCAN relaxed it for up to about eight steps at one k-point, with the channel's inner planes held, and lined up the two sides by the potentials at their atoms. The insulator's edges are medians over 6 cells of the glass alone, which PET-MAD quenched and r²SCAN relaxed. They are from PBE0 with 1/ε∞ of exact exchange, in one snapshot of PET-MAD's zero-point and 300 K vibrations. The channel's edges are HSE06's at r²SCAN's lattice, with the valence edge raised as spin–orbit coupling raises r²SCAN's. The code is our DFT code, but for the channel's lattice and spin–orbit shift and the glass's ε∞, which are VASP's.", "check_against_measurements": {"summary": "This method failed its check, against internal photoemission from one group on 12 channels and photoemission from seven groups on silicon. Between channels, a change in the insulator's conduction edge over the channel's valence edge was 0.68 eV off (root mean square), where 0.5 was allowed and predicting no change gives 0.70. A change of insulator was 0.69 eV off for electrons, against 0.64, and 0.87 for holes, against 0.92. Without silica, both were about twice as far off as predicting no change. Against internal photoemission, the conduction edges of insulators other than silica lay 0.5 eV too low on silicon, on average, and 0.5 eV too high on germanium. Barriers for holes were 0.7 eV too high on average, and Al₂O₃'s and HfO₂'s on silicon 0.9 to 2.3 eV too high. Nine of the alloy channels weren't compared, SiGe among them. The channel's gap, which the barrier for electrons subtracts, is unchecked, as are the density, the permittivity and the bonds.", "properties": {}}, "caveats": ["The potential feels no long-range field, and it sets where the ions near the interface end up, and so the interface's dipole. Melting eight pairs again in r²SCAN moved their mean barriers by up to 0.7 eV, and the standard errors leave that out.", "A stack has a gap if r²SCAN gives it over 0.3 eV at its one k-point. The others are averaged in, and the mean is unsound if they are the majority.", "By our own rule, a cell is partly crystallised if its cations' strongest Bragg peak is over half a perfect crystal's. Glassy ones have 0.15 to 0.4 of it, and some lie between.", "The hybrid's gaps of these glasses can miss those of real films by about 2 eV either way. Silica's is 9.9 eV against a measured 8.9 (Afanas'ev and Stesmans, 2000)."], "this_stack": {"electron_barrier_ev": 2.001, "hole_barrier_ev": 0.588, "r2scan_gap_at_one_k_point_ev": 1.304}, "mean_of_all_stacks": {"electron_barrier_ev": 2.099, "hole_barrier_ev": 0.49, "percent_with_a_gap": 80.0}, "partly_crystallised": false, "strongest_bragg_peak_of_the_cations": 0.329, "mean_atom_of_the_channel_faces": {"bonds_to_insulator_anions": 2.125, "bonds_to_insulator_cations": 0.125, "bonds_along_the_face": 0.0, "share_with_under_four_bonds": 0.0}, "largest_force_left_ev_angstrom": 0.026, "quench_ps": 14.1, "structure_from_learned_potential": {"lattice_angstrom": [[11.81, 0.0, 0.0], [0.0, 11.81, 0.0], [0.0, 0.0, 34.98]], "sites_fractional": [["In", 0.982, 0.9483, 0.4277], ["In", 0.2471, 0.2568, 0.4177], ["In", 0.0376, 0.5413, 0.4261], ["In", 0.2592, 0.7637, 0.4245], ["In", 0.4825, 0.998, 0.4212], ["In", 0.7203, 0.2339, 0.4168], ["In", 0.4911, 0.4705, 0.4247], ["In", 0.7487, 0.7532, 0.42], ["P", 0.1189, 0.3856, 0.3802], ["P", 0.3672, 0.1257, 0.3779], ["P", 0.1232, 0.8697, 0.3795], ["P", 0.3833, 0.6234, 0.385], ["P", 0.6216, 0.375, 0.3763], ["P", 0.8769, 0.1114, 0.3854], ["P", 0.6175, 0.8753, 0.381], ["P", 0.8794, 0.6224, 0.3828], ["In", 0.9963, 0.2471, 0.3396], ["In", 0.2443, 0.9974, 0.3368], ["In", 0.9988, 0.747, 0.3368], ["In", 0.2538, 0.5032, 0.3386], ["In", 0.4956, 0.2463, 0.3357], ["In", 0.7497, 0.9986, 0.3385], ["In", 0.4982, 0.7464, 0.3382], ["In", 0.7538, 0.5019, 0.3372], ["P", 0.125, 0.125, 0.2954], ["P", 0.375, 0.375, 0.2954], ["P", 0.125, 0.625, 0.2954], ["P", 0.375, 0.875, 0.2954], ["P", 0.625, 0.125, 0.2954], ["P", 0.875, 0.375, 0.2954], ["P", 0.625, 0.625, 0.2954], ["P", 0.875, 0.875, 0.2954], ["In", 0.0, 0.0, 0.2532], ["In", 0.25, 0.25, 0.2532], ["In", 0.0, 0.5, 0.2532], ["In", 0.25, 0.75, 0.2532], ["In", 0.5, 0.0, 0.2532], ["In", 0.75, 0.25, 0.2532], ["In", 0.5, 0.5, 0.2532], ["In", 0.75, 0.75, 0.2532], ["P", 0.125, 0.375, 0.211], ["P", 0.375, 0.125, 0.211], ["P", 0.125, 0.875, 0.211], ["P", 0.375, 0.625, 0.211], ["P", 0.625, 0.375, 0.211], ["P", 0.875, 0.125, 0.211], ["P", 0.625, 0.875, 0.211], ["P", 0.875, 0.625, 0.211], ["In", 0.0, 0.25, 0.1688], ["In", 0.25, 0.0, 0.1688], ["In", 0.0, 0.75, 0.1688], ["In", 0.25, 0.5, 0.1688], ["In", 0.5, 0.25, 0.1688], ["In", 0.75, 0.0, 0.1688], ["In", 0.5, 0.75, 0.1688], ["In", 0.75, 0.5, 0.1688], ["P", 0.125, 0.125, 0.1266], ["P", 0.375, 0.375, 0.1266], ["P", 0.125, 0.625, 0.1266], ["P", 0.375, 0.875, 0.1266], ["P", 0.625, 0.125, 0.1266], ["P", 0.875, 0.375, 0.1266], ["P", 0.625, 0.625, 0.1266], ["P", 0.875, 0.875, 0.1266], ["In", 0.0004, 0.9953, 0.0837], ["In", 0.2533, 0.2466, 0.0859], ["In", 0.9945, 0.5062, 0.0843], ["In", 0.2494, 0.7483, 0.0834], ["In", 0.506, 0.9958, 0.0835], ["In", 0.7433, 0.2574, 0.0841], ["In", 0.5026, 0.4991, 0.0848], ["In", 0.7529, 0.7544, 0.0803], ["P", 0.1336, 0.3822, 0.0469], ["P", 0.384, 0.1314, 0.0429], ["P", 0.1171, 0.8625, 0.0369], ["P", 0.3757, 0.6177, 0.0425], ["P", 0.6248, 0.3858, 0.0385], ["P", 0.8702, 0.1273, 0.0433], ["P", 0.6245, 0.876, 0.0355], ["P", 0.8778, 0.6234, 0.0359], ["In", 0.9924, 0.276, 0.0104], ["In", 0.2792, 0.9784, 0.0089], ["In", 0.0296, 0.6921, 0.988], ["In", 0.2669, 0.4803, 0.9999], ["In", 0.4821, 0.2781, 0.9971], ["In", 0.7142, 0.0464, 0.9997], ["In", 0.4951, 0.7234, 0.9947], ["In", 0.7483, 0.5036, 0.9898], ["N", 0.3522, 0.3599, 0.9641], ["O", 0.048, 0.7809, 0.6379], ["La", 0.5524, 0.5516, 0.9126], ["O", 0.7602, 0.01, 0.8011], ["La", 0.5721, 0.0367, 0.7677], ["La", 0.514, 0.2503, 0.6545], ["O", 0.3926, 0.1036, 0.5321], ["O", 0.643, 0.6498, 0.9677], ["O", 0.0663, 0.9333, 0.4794], ["O", 0.9102, 0.8306, 0.5569], ["La", 0.0037, 0.9998, 0.5712], ["La", 0.3534, 0.8582, 0.9218], ["La", 0.2955, 0.1238, 0.5938], ["O", 0.6307, 0.1682, 0.5323], ["O", 0.5532, 0.9124, 0.9129], ["La", 0.235, 0.217, 0.9318], ["O", 0.2516, 0.1764, 0.8063], ["La", 0.8529, 0.5544, 0.8811], ["La", 0.2846, 0.4637, 0.5898], ["La", 0.9617, 0.5107, 0.5718], ["N", 0.1229, 0.9083, 0.7412], ["La", 0.9646, 0.2561, 0.7408], ["O", 0.4129, 0.6723, 0.9367], ["La", 0.7465, 0.8004, 0.8217], ["La", 0.1842, 0.0353, 0.6919], ["La", 0.236, 0.5594, 0.9038], ["O", 0.5577, 0.2536, 0.7924], ["La", 0.1106, 0.4515, 0.6932], ["N", 0.3638, 0.0192, 0.7485], ["O", 0.3896, 0.939, 0.6012], ["O", 0.1338, 0.1343, 0.5464], ["O", 0.952, 0.5635, 0.7058], ["La", 0.0129, 0.9925, 0.959], ["La", 0.3558, 0.8164, 0.7393], ["O", 0.8511, 0.4328, 0.8316], ["O", 0.3572, 0.3686, 0.4475], ["O", 0.8828, 0.107, 0.5298], ["O", 0.826, 0.8813, 0.8748], ["La", 0.0275, 0.2438, 0.625], ["O", 0.752, 0.8627, 0.6698], ["O", 0.4485, 0.3707, 0.7041], ["O", 0.923, 0.0822, 0.7125], ["O", 0.8372, 0.8752, 0.4532], ["La", 0.0311, 0.7968, 0.8733], ["O", 0.7045, 0.6474, 0.4643], ["O", 0.354, 0.4063, 0.5302], ["La", 0.4178, 0.5819, 0.6851], ["La", 0.6675, 0.7375, 0.7242], ["La", 0.7776, 0.4695, 0.4833], ["O", 0.3847, 0.2989, 0.6079], ["La", 0.4958, 0.6782, 0.8157], ["La", 0.0519, 0.353, 0.8407], ["O", 0.879, 0.3792, 0.9818], ["O", 0.6762, 0.6009, 0.7804], ["La", 0.2418, 0.7957, 0.6123], ["La", 0.771, 0.0539, 0.6685], ["O", 0.2196, 0.3481, 0.8794], ["La", 0.7542, 0.7616, 0.5183], ["O", 0.5911, 0.128, 0.4452], ["La", 0.3298, 0.234, 0.745], ["O", 0.9544, 0.7732, 0.9407], ["O", 0.3908, 0.8648, 0.9845], ["N", 0.5669, 0.8342, 0.7752], ["La", 0.8806, 0.5572, 0.7752], ["O", 0.0399, 0.9848, 0.8982], ["O", 0.7411, 0.4374, 0.5473], ["O", 0.6054, 0.083, 0.6193], ["O", 0.8115, 0.2662, 0.4674], ["O", 0.3092, 0.7504, 0.801], ["La", 0.7226, 0.8169, 0.9261], ["O", 0.6802, 0.7232, 0.578], ["O", 0.3602, 0.6179, 0.621], ["O", 0.8636, 0.7657, 0.7506], ["O", 0.9503, 0.2513, 0.8834], ["O", 0.6032, 0.0823, 0.7034], ["O", 0.6734, 0.3536, 0.6278], ["O", 0.0251, 0.4276, 0.4751], ["O", 0.9531, 0.3179, 0.5659], ["O", 0.1169, 0.4266, 0.6248], ["La", 0.06, 0.7436, 0.7032], ["O", 0.9009, 0.6804, 0.831], ["O", 0.5852, 0.4199, 0.4719], ["La", 0.4744, 0.9549, 0.6629], ["O", 0.1506, 0.5733, 0.5464], ["O", 0.0569, 0.5375, 0.8743], ["O", 0.1693, 0.8753, 0.5528], ["N", 0.219, 0.6116, 0.714], ["O", 0.9024, 0.6151, 0.5181], ["O", 0.1758, 0.1859, 0.4659], ["O", 0.2788, 0.8708, 0.6721], ["La", 0.478, 0.2775, 0.5025], ["La", 0.7951, 0.4578, 0.6765], ["La", 0.5711, 0.4392, 0.7543], ["O", 0.2133, 0.7531, 0.891], ["La", 0.219, 0.4791, 0.4894], ["O", 0.0301, 0.9429, 0.8209], ["O", 0.732, 0.4504, 0.927], ["O", 0.7158, 0.1867, 0.8752], ["La", 0.8283, 0.2605, 0.9326], ["N", 0.6656, 0.6791, 0.8754], ["O", 0.4927, 0.7676, 0.6909], ["La", 0.6483, 0.5369, 0.5927], ["O", 0.3604, 0.1145, 0.6619], ["O", 0.1275, 0.0702, 0.6265], ["O", 0.8039, 0.0294, 0.9473], ["O", 0.0638, 0.4422, 0.7729], ["La", 0.9018, 0.0628, 0.8584], ["O", 0.1551, 0.5841, 0.9667], ["O", 0.9338, 0.1975, 0.8025], ["La", 0.8432, 0.7655, 0.6194], ["La", 0.3766, 0.3049, 0.8421], ["La", 0.7482, 0.269, 0.8154], ["La", 0.2185, 0.9824, 0.7997], ["La", 0.0081, 0.2388, 0.5025], ["O", 0.6458, 0.9233, 0.5128], ["O", 0.4154, 0.5217, 0.8592], ["O", 0.0358, 0.19, 0.9601], ["La", 0.93, 0.9488, 0.7628], ["O", 0.3438, 0.3941, 0.7833], ["O", 0.2262, 0.0181, 0.9529], ["O", 0.6236, 0.5499, 0.6964], ["O", 0.4397, 0.5977, 0.7562], ["O", 0.7838, 0.3747, 0.7486], ["La", 0.2368, 0.0166, 0.4978], ["O", 0.6095, 0.1695, 0.9706], ["O", 0.3943, 0.1653, 0.8929], ["La", 0.2465, 0.56, 0.7797], ["O", 0.8751, 0.1168, 0.614], ["N", 0.8246, 0.5687, 0.6194], ["O", 0.9403, 0.3247, 0.6761], ["O", 0.3508, 0.9058, 0.4493], ["La", 0.5434, 0.001, 0.5605], ["La", 0.5705, 0.101, 0.9085], ["La", 0.0621, 0.7467, 0.5138], ["O", 0.1563, 0.2487, 0.712], ["La", 0.7591, 0.24, 0.5752], ["La", 0.747, 0.0619, 0.4851], ["N", 0.1548, 0.6499, 0.4567]]}, "structure_after_r2scan": {"lattice_angstrom": [[11.81, 0.0, 0.0], [0.0, 11.81, 0.0], [0.0, 0.0, 34.98]], "sites_fractional": [["In", 0.9753, 0.9526, 0.4274], ["In", 0.2444, 0.2594, 0.418], ["In", 0.035, 0.544, 0.4264], ["In", 0.2547, 0.7669, 0.4247], ["In", 0.4797, 0.9986, 0.4221], ["In", 0.7132, 0.2385, 0.4178], ["In", 0.4885, 0.4716, 0.4245], ["In", 0.7442, 0.7561, 0.4208], ["P", 0.1164, 0.388, 0.3801], ["P", 0.3656, 0.1271, 0.3784], ["P", 0.1199, 0.8736, 0.3796], ["P", 0.3811, 0.6259, 0.3855], ["P", 0.6186, 0.3779, 0.3756], ["P", 0.8723, 0.1154, 0.3858], ["P", 0.6145, 0.8777, 0.381], ["P", 0.8774, 0.6265, 0.3832], ["In", 0.9954, 0.247, 0.3402], ["In", 0.2442, 0.9979, 0.3372], ["In", 0.9993, 0.7479, 0.3372], ["In", 0.2537, 0.5035, 0.3392], ["In", 0.4952, 0.2458, 0.3359], ["In", 0.7498, 0.9993, 0.339], ["In", 0.4976, 0.7461, 0.3384], ["In", 0.7547, 0.5031, 0.3375], ["P", 0.125, 0.125, 0.2954], ["P", 0.375, 0.375, 0.2954], ["P", 0.125, 0.625, 0.2954], ["P", 0.375, 0.875, 0.2954], ["P", 0.625, 0.125, 0.2954], ["P", 0.875, 0.375, 0.2954], ["P", 0.625, 0.625, 0.2954], ["P", 0.875, 0.875, 0.2954], ["In", 0.0, 0.0, 0.2532], ["In", 0.25, 0.25, 0.2532], ["In", 0.0, 0.5, 0.2532], ["In", 0.25, 0.75, 0.2532], ["In", 0.5, 0.0, 0.2532], ["In", 0.75, 0.25, 0.2532], ["In", 0.5, 0.5, 0.2532], ["In", 0.75, 0.75, 0.2532], ["P", 0.125, 0.375, 0.211], ["P", 0.375, 0.125, 0.211], ["P", 0.125, 0.875, 0.211], ["P", 0.375, 0.625, 0.211], ["P", 0.625, 0.375, 0.211], ["P", 0.875, 0.125, 0.211], ["P", 0.625, 0.875, 0.211], ["P", 0.875, 0.625, 0.211], ["In", 0.0, 0.25, 0.1688], ["In", 0.25, 0.0, 0.1688], ["In", 0.0, 0.75, 0.1688], ["In", 0.25, 0.5, 0.1688], ["In", 0.5, 0.25, 0.1688], ["In", 0.75, 0.0, 0.1688], ["In", 0.5, 0.75, 0.1688], ["In", 0.75, 0.5, 0.1688], ["P", 0.125, 0.125, 0.1266], ["P", 0.375, 0.375, 0.1266], ["P", 0.125, 0.625, 0.1266], ["P", 0.375, 0.875, 0.1266], ["P", 0.625, 0.125, 0.1266], ["P", 0.875, 0.375, 0.1266], ["P", 0.625, 0.625, 0.1266], ["P", 0.875, 0.875, 0.1266], ["In", 0.0007, 0.9941, 0.0835], ["In", 0.2531, 0.2466, 0.0861], ["In", 0.9948, 0.5058, 0.0841], ["In", 0.2496, 0.7483, 0.083], ["In", 0.5074, 0.9943, 0.0833], ["In", 0.7435, 0.2571, 0.084], ["In", 0.5027, 0.4989, 0.0846], ["In", 0.7534, 0.755, 0.0796], ["P", 0.1349, 0.3828, 0.0477], ["P", 0.3847, 0.1315, 0.0444], ["P", 0.1177, 0.8627, 0.0374], ["P", 0.3758, 0.6178, 0.043], ["P", 0.6258, 0.3858, 0.039], ["P", 0.8704, 0.1262, 0.0445], ["P", 0.6255, 0.877, 0.0352], ["P", 0.879, 0.6238, 0.0365], ["In", 0.9939, 0.2737, 0.0118], ["In", 0.2791, 0.9814, 0.0094], ["In", 0.0317, 0.6944, 0.9889], ["In", 0.2677, 0.4798, 0.0001], ["In", 0.4805, 0.2774, 0.9988], ["In", 0.7156, 0.0496, 0.9996], ["In", 0.4945, 0.7244, 0.9949], ["In", 0.7502, 0.5042, 0.9906], ["N", 0.3497, 0.3548, 0.9658], ["O", 0.037, 0.7944, 0.6381], ["La", 0.5566, 0.554, 0.9136], ["O", 0.7437, 0.032, 0.8052], ["La", 0.5536, 0.0509, 0.7716], ["La", 0.499, 0.2639, 0.6548], ["O", 0.3843, 0.1096, 0.5324], ["O", 0.6455, 0.6508, 0.9705], ["O", 0.0602, 0.9366, 0.4783], ["O", 0.9011, 0.8353, 0.557], ["La", 0.9942, 0.0065, 0.572], ["La", 0.3525, 0.8614, 0.9229], ["La", 0.2836, 0.1339, 0.5941], ["O", 0.6221, 0.1724, 0.533], ["O", 0.551, 0.9177, 0.9129], ["La", 0.2292, 0.2186, 0.9306], ["O", 0.207, 0.2101, 0.8067], ["La", 0.8566, 0.554, 0.8809], ["La", 0.2746, 0.4777, 0.59], ["La", 0.9533, 0.5146, 0.5711], ["N", 0.1051, 0.9301, 0.7434], ["La", 0.9525, 0.2716, 0.7401], ["O", 0.4175, 0.6761, 0.9389], ["La", 0.7403, 0.8059, 0.824], ["La", 0.1645, 0.0515, 0.6921], ["La", 0.2325, 0.5621, 0.9034], ["O", 0.5491, 0.2685, 0.7977], ["La", 0.0887, 0.4755, 0.6921], ["N", 0.3447, 0.0456, 0.7555], ["O", 0.3776, 0.951, 0.6021], ["O", 0.1262, 0.1355, 0.545], ["O", 0.9312, 0.5883, 0.7068], ["La", 0.0146, 0.9897, 0.9581], ["La", 0.3378, 0.8368, 0.7445], ["O", 0.8473, 0.4335, 0.8313], ["O", 0.3539, 0.3717, 0.4473], ["O", 0.8745, 0.1115, 0.5298], ["O", 0.8253, 0.8841, 0.8772], ["La", 0.0143, 0.2546, 0.628], ["O", 0.7447, 0.8682, 0.6708], ["O", 0.4376, 0.3806, 0.7055], ["O", 0.9129, 0.0969, 0.7101], ["O", 0.8304, 0.8802, 0.4536], ["La", 0.0303, 0.7993, 0.8718], ["O", 0.6954, 0.6503, 0.4642], ["O", 0.3502, 0.4174, 0.5301], ["La", 0.4042, 0.6005, 0.6874], ["La", 0.6506, 0.7528, 0.7268], ["La", 0.7752, 0.474, 0.4826], ["O", 0.3692, 0.3109, 0.6088], ["La", 0.4832, 0.689, 0.8167], ["La", 0.0556, 0.3476, 0.8377], ["O", 0.8791, 0.3775, 0.9847], ["O", 0.66, 0.613, 0.7836], ["La", 0.23, 0.8081, 0.6136], ["La", 0.7568, 0.06, 0.6687], ["O", 0.2168, 0.3559, 0.8809], ["La", 0.7459, 0.7669, 0.5186], ["O", 0.5846, 0.132, 0.4453], ["La", 0.3077, 0.254, 0.745], ["O", 0.9583, 0.7782, 0.9423], ["O", 0.3893, 0.866, 0.9866], ["N", 0.5458, 0.8493, 0.7796], ["La", 0.8663, 0.5649, 0.7761], ["O", 0.0449, 0.9885, 0.8977], ["O", 0.7347, 0.4425, 0.5464], ["O", 0.5922, 0.092, 0.6207], ["O", 0.807, 0.2684, 0.4674], ["O", 0.2921, 0.7513, 0.8029], ["La", 0.7202, 0.817, 0.9276], ["O", 0.669, 0.7322, 0.5778], ["O", 0.3413, 0.6314, 0.6228], ["O", 0.8333, 0.7892, 0.7577], ["O", 0.9552, 0.2544, 0.8836], ["O", 0.5916, 0.0821, 0.7062], ["O", 0.6587, 0.3644, 0.628], ["O", 0.0169, 0.4316, 0.475], ["O", 0.9475, 0.3221, 0.5658], ["O", 0.1045, 0.4382, 0.6233], ["La", 0.0539, 0.7657, 0.7039], ["O", 0.8951, 0.6834, 0.8318], ["O", 0.5836, 0.4176, 0.4705], ["La", 0.4591, 0.9676, 0.6649], ["O", 0.1438, 0.5778, 0.5455], ["O", 0.0614, 0.548, 0.8717], ["O", 0.1603, 0.8805, 0.5523], ["N", 0.2022, 0.6287, 0.7157], ["O", 0.895, 0.6216, 0.5164], ["O", 0.1727, 0.1912, 0.4663], ["O", 0.2589, 0.8836, 0.6747], ["La", 0.4722, 0.2812, 0.5027], ["La", 0.7762, 0.4731, 0.677], ["La", 0.5576, 0.4503, 0.7565], ["O", 0.2131, 0.7578, 0.8928], ["La", 0.2158, 0.482, 0.4893], ["O", 0.0085, 0.9464, 0.8217], ["O", 0.7358, 0.4543, 0.9298], ["O", 0.7124, 0.1995, 0.8788], ["La", 0.8324, 0.263, 0.9335], ["N", 0.6712, 0.6799, 0.8796], ["O", 0.4738, 0.7859, 0.6949], ["La", 0.64, 0.5439, 0.5915], ["O", 0.3465, 0.1274, 0.6637], ["O", 0.1156, 0.0797, 0.626], ["O", 0.8076, 0.0375, 0.948], ["O", 0.0487, 0.4496, 0.7695], ["La", 0.8942, 0.0658, 0.8608], ["O", 0.1538, 0.583, 0.9679], ["O", 0.93, 0.1957, 0.8007], ["La", 0.8336, 0.7703, 0.62], ["La", 0.3777, 0.3216, 0.8432], ["La", 0.7428, 0.2687, 0.8165], ["La", 0.1924, 0.0171, 0.8019], ["La", 0.0016, 0.2421, 0.502], ["O", 0.6352, 0.928, 0.5133], ["O", 0.4162, 0.5187, 0.8627], ["O", 0.0384, 0.1902, 0.9616], ["La", 0.9102, 0.9707, 0.7637], ["O", 0.3378, 0.4083, 0.7847], ["O", 0.2284, 0.0204, 0.9536], ["O", 0.6093, 0.5677, 0.6984], ["O", 0.4265, 0.6119, 0.7572], ["O", 0.7688, 0.3885, 0.7494], ["La", 0.2299, 0.0199, 0.4984], ["O", 0.607, 0.1695, 0.972], ["O", 0.3903, 0.1688, 0.8906], ["La", 0.2301, 0.5714, 0.7801], ["O", 0.8634, 0.1263, 0.6148], ["N", 0.815, 0.5744, 0.6184], ["O", 0.9234, 0.345, 0.6761], ["O", 0.3474, 0.9077, 0.4498], ["La", 0.5344, 0.0071, 0.5618], ["La", 0.5659, 0.1071, 0.909], ["La", 0.0548, 0.7514, 0.5136], ["O", 0.1386, 0.2653, 0.7085], ["La", 0.7513, 0.2477, 0.5754], ["La", 0.7396, 0.0644, 0.4858], ["N", 0.1511, 0.6537, 0.4568]]}, "definitions": "The barrier for holes is the channel's valence edge less the insulator's, and that for electrons is the insulator's conduction edge less the channel's. By our own rule, the glass's valence edge passes over one filled level for every 20 anions, which in oxides usually puts it 0.2 to 0.7 eV under the highest, and with nitrogen can put it further. Its conduction edge passes over up to as many empty levels that are spread over fewer than ten atoms.", "run_times": ["r²SCAN and HSE06 on the channel's crystal in our DFT code (8 atoms): 28 s on 16 vCPUs (AMD EPYC).", "melt, quench and vibrations of the glass with PET-MAD, 6 runs (90 atoms): 1,530 to 3,086 s each on 4 vCPUs (AMD EPYC).", "r²SCAN relaxation of the glass in our DFT code, 6 runs (90 atoms): 169 to 448 s each on 16 vCPUs (AMD EPYC, Intel Xeon).", "levels of the glass in our DFT code, once with HSE06 and twice with dielectric-dependent PBE0, 6 runs (90 atoms): 265 to 980 s each on 16 vCPUs (AMD EPYC, Intel Xeon).", "melt and quench of the insulator on the channel with PET-MAD, 10 runs (226 atoms): 437 to 1,526 s each on 16 vCPUs (AMD EPYC, Intel Xeon).", "r²SCAN relaxation of the stack in our DFT code, 10 runs (226 atoms): 283 to 969 s each on 16 vCPUs (AMD EPYC, Intel Xeon)."]}